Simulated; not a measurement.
{"material": "amorphous Er₀.₆Si₀.₄O₁.₇ on Si", "family": "amorphous insulators on silicon, germanium and other cubic channels", "design": {"channel": "Si", "host": "Er", "guest": "Si", "share": 0.4, "nitrogen": 0}, "what": "one cell of amorphous Er₀.₆Si₀.₄O₁.₇", "formula": "Er24O68Si16", "method": "Quenched from the melt with the learned potential PET-MAD, which also gave the vibrations, and relaxed with its cell in r²SCAN (our DFT code). The gap with vibrations is from one snapshot, so its difference from the gap at rest is noisy. A gap is at Γ. It passes over one filled level for every 20 anions, and up to as many empty ones that are spread over fewer than ten atoms. The optical permittivity is from r²SCAN in VASP.", "check_against_measurements": {"summary": "This method failed its check, against internal photoemission from one group on 12 channels and photoemission from seven groups on silicon. Between channels, a change in the insulator's conduction edge over the channel's valence edge was 0.68 eV off (root mean square), where 0.5 was allowed and predicting no change gives 0.70. A change of insulator was 0.69 eV off for electrons, against 0.64, and 0.87 for holes, against 0.92. Without silica, both were about twice as far off as predicting no change. Against internal photoemission, the conduction edges of insulators other than silica lay 0.5 eV too low on silicon, on average, and 0.5 eV too high on germanium. Barriers for holes were 0.7 eV too high on average, and Al₂O₃'s and HfO₂'s on silicon 0.9 to 2.3 eV too high. Nine of the alloy channels weren't compared, SiGe among them. The channel's gap, which the barrier for electrons subtracts, is unchecked, as are the density, the permittivity and the bonds.", "properties": {}}, "known_limit": "Where our DFT code holds a lanthanide's 4f shell in the core, it uses pslibrary's PAW files with an added f projector. That projector was set by agreement with VASP, so a repeat in VASP isn't wholly independent.", "caveats": ["The learned potential treated Er as Y. DFT has Er with its 4f shell in the core, so the edges leave out any 4f levels.", "By our own rule, a cell is partly crystallised if its cations' strongest Bragg peak is over half a perfect crystal's. Glassy ones have 0.15 to 0.4 of it, and some lie between.", "The hybrid's gaps of these glasses can miss those of real films by about 2 eV either way. Silica's is 9.9 eV against a measured 8.9 (Afanas'ev and Stesmans, 2000)."], "quench_ps": 13.8, "partly_crystallised": false, "density_g_cm3": 6.357, "optical_permittivity_zz": 3.113, "gap_ev": {"r2scan": 4.371, "hse06": 5.462, "dielectric_dependent_pbe0": 6.87, "dielectric_dependent_pbe0_with_vibrations": 6.824}, "cations": {"Er": {"anions_around": 6.583, "median_bond_angstrom": 2.272}, "Si": {"anions_around": 4.062, "median_bond_angstrom": 1.632}}, "largest_force_left_ev_angstrom": 0.056, "structure_from_learned_potential": {"lattice_angstrom": [[11.45, 0.0, 0.0], [0.0, 11.45, 0.0], [0.0, 0.0, 11.45]], "sites_fractional": [["Si", 0.9394, 0.6434, 0.2898], ["Er", 0.9008, 0.9288, 0.4175], ["Si", 0.7026, 0.1607, 0.4479], ["O", 0.1822, 0.5826, 0.9959], ["Er", 0.9668, 0.7772, 0.7812], ["O", 0.3956, 0.0912, 0.2624], ["Er", 0.9505, 0.8961, 0.0814], ["Si", 0.2058, 0.722, 0.9774], ["O", 0.3264, 0.0852, 0.9985], ["O", 0.9628, 0.3418, 0.2637], ["O", 0.935, 0.3278, 0.7888], ["Si", 0.4657, 0.0467, 0.9993], ["O", 0.9374, 0.4449, 0.6087], ["O", 0.5721, 0.4432, 0.5299], ["O", 0.7214, 0.7703, 0.1367], ["O", 0.8997, 0.086, 0.688], ["Si", 0.0649, 0.4083, 0.34], ["O", 0.0295, 0.4011, 0.0342], ["Er", 0.4692, 0.983, 0.3885], ["Si", 0.4928, 0.4584, 0.1486], ["Er", 0.6871, 0.8508, 0.5746], ["Er", 0.9337, 0.63, 0.5347], ["O", 0.7079, 0.9507, 0.767], ["O", 0.2961, 0.8007, 0.5905], ["Si", 0.8192, 0.0395, 0.7953], ["O", 0.3383, 0.8605, 0.3221], ["O", 0.077, 0.7762, 0.9543], ["Er", 0.7792, 0.401, 0.2123], ["Er", 0.217, 0.4226, 0.0911], ["O", 0.8155, 0.5748, 0.3132], ["O", 0.1319, 0.1364, 0.6016], ["O", 0.5993, 0.4703, 0.2396], ["O", 0.4592, 0.9183, 0.0509], ["O", 0.5575, 0.1355, 0.0561], ["O", 0.5111, 0.0515, 0.861], ["Si", 0.5616, 0.9516, 0.7732], ["O", 0.5231, 0.822, 0.8105], ["Er", 0.074, 0.0627, 0.7668], ["O", 0.9085, 0.1044, 0.0832], ["Er", 0.6152, 0.2574, 0.9168], ["Si", 0.1884, 0.0603, 0.4933], ["O", 0.7517, 0.5907, 0.5626], ["O", 0.1796, 0.1116, 0.3618], ["O", 0.4603, 0.563, 0.849], ["O", 0.968, 0.5703, 0.7966], ["Si", 0.5812, 0.5186, 0.9065], ["Er", 0.4515, 0.1772, 0.6094], ["O", 0.6286, 0.6421, 0.9666], ["O", 0.5444, 0.7292, 0.2713], ["O", 0.3988, 0.3589, 0.1769], ["O", 0.1145, 0.1543, 0.9252], ["Er", 0.9615, 0.2365, 0.5535], ["O", 0.3291, 0.0616, 0.5178], ["O", 0.2997, 0.7379, 0.8724], ["O", 0.6118, 0.9507, 0.2481], ["O", 0.1928, 0.2143, 0.1358], ["O", 0.8665, 0.8096, 0.6156], ["O", 0.1242, 0.9286, 0.5041], ["O", 0.9177, 0.9616, 0.8673], ["O", 0.5471, 0.7298, 0.5509], ["O", 0.1262, 0.8917, 0.731], ["Er", 0.6265, 0.6037, 0.414], ["O", 0.7649, 0.1499, 0.8639], ["O", 0.5483, 0.4269, 0.0138], ["Er", 0.4523, 0.7411, 0.9864], ["Er", 0.3606, 0.6828, 0.2813], ["Er", 0.9833, 0.5785, 0.9953], ["O", 0.8456, 0.7337, 0.9502], ["O", 0.0295, 0.5476, 0.3572], ["O", 0.2848, 0.3098, 0.9477], ["O", 0.5599, 0.1586, 0.4593], ["O", 0.5299, 0.9871, 0.6413], ["O", 0.3751, 0.3259, 0.4946], ["Er", 0.2791, 0.9619, 0.1767], ["Si", 0.0054, 0.4421, 0.7382], ["Er", 0.9236, 0.2566, 0.9694], ["Si", 0.1621, 0.829, 0.6059], ["O", 0.6684, 0.4434, 0.8269], ["O", 0.8005, 0.5445, 0.071], ["O", 0.7332, 0.0222, 0.4776], ["O", 0.7604, 0.2555, 0.5403], ["O", 0.2759, 0.7691, 0.0952], ["O", 0.8538, 0.9551, 0.2372], ["O", 0.7214, 0.7966, 0.3848], ["O", 0.7524, 0.2852, 0.0627], ["O", 0.4181, 0.5483, 0.404], ["Er", 0.3267, 0.4153, 0.7861], ["Er", 0.3153, 0.2529, 0.3178], ["Er", 0.4172, 0.7016, 0.6838], ["Si", 0.4303, 0.4565, 0.5125], ["O", 0.0952, 0.9695, 0.1667], ["O", 0.9577, 0.7484, 0.3817], ["O", 0.471, 0.2861, 0.765], ["O", 0.7337, 0.2081, 0.3146], ["O", 0.9532, 0.1098, 0.4167], ["O", 0.0823, 0.7133, 0.6187], ["Er", 0.7311, 0.4256, 0.6392], ["Er", 0.7278, 0.0943, 0.1645], ["O", 0.1915, 0.417, 0.2754], ["O", 0.0873, 0.3362, 0.4555], ["Er", 0.0227, 0.1363, 0.2427], ["Si", 0.228, 0.1906, 0.9999], ["Si", 0.6568, 0.8179, 0.2588], ["Si", 0.7525, 0.6724, 0.0369], ["O", 0.4176, 0.5779, 0.121], ["O", 0.976, 0.6851, 0.1615], ["O", 0.3744, 0.5169, 0.6288], ["O", 0.1439, 0.4218, 0.7404]]}, "structure_after_r2scan": {"lattice_angstrom": [[11.555, -0.097, 0.05], [-0.097, 10.925, 0.095], [0.05, 0.095, 11.49]], "sites_fractional": [["Si", 0.9314, 0.6484, 0.2827], ["Er", 0.9179, 0.923, 0.3662], ["Si", 0.7009, 0.1558, 0.4385], ["O", 0.1845, 0.5823, 0.0331], ["Er", 0.9755, 0.776, 0.7933], ["O", 0.3938, 0.0773, 0.2626], ["Er", 0.9467, 0.9077, 0.0696], ["Si", 0.2107, 0.7267, 0.995], ["O", 0.3384, 0.0591, 0.9993], ["O", 0.9366, 0.332, 0.2913], ["O", 0.0, 0.2876, 0.8131], ["Si", 0.4773, 0.0375, 0.0043], ["O", 0.9212, 0.4287, 0.6573], ["O", 0.5685, 0.4438, 0.5253], ["O", 0.6884, 0.7486, 0.1377], ["O", 0.8971, 0.1015, 0.6717], ["Si", 0.0432, 0.4225, 0.3263], ["O", 0.0213, 0.3827, 0.059], ["Er", 0.4684, 0.9627, 0.3902], ["Si", 0.4939, 0.4628, 0.1402], ["Er", 0.7153, 0.8453, 0.5687], ["Er", 0.9469, 0.6118, 0.5506], ["O", 0.7109, 0.9569, 0.7513], ["O", 0.2976, 0.8139, 0.6108], ["Si", 0.8197, 0.0514, 0.7808], ["O", 0.3196, 0.8556, 0.3379], ["O", 0.0806, 0.7784, 0.9722], ["Er", 0.7702, 0.3978, 0.2118], ["Er", 0.2047, 0.3996, 0.0957], ["O", 0.8174, 0.5644, 0.3125], ["O", 0.1233, 0.1555, 0.5839], ["O", 0.596, 0.4663, 0.2345], ["O", 0.5051, 0.9059, 0.0507], ["O", 0.5511, 0.1468, 0.0599], ["O", 0.5288, 0.0547, 0.866], ["Si", 0.5668, 0.9565, 0.7667], ["O", 0.5248, 0.8213, 0.8043], ["Er", 0.0664, 0.0942, 0.7617], ["O", 0.9082, 0.1091, 0.0985], ["Er", 0.6088, 0.2528, 0.9071], ["Si", 0.1862, 0.064, 0.4913], ["O", 0.7613, 0.5832, 0.5473], ["O", 0.1819, 0.1109, 0.3561], ["O", 0.4657, 0.5648, 0.8388], ["O", 0.984, 0.5502, 0.8392], ["Si", 0.5842, 0.5182, 0.8968], ["Er", 0.4517, 0.1786, 0.5999], ["O", 0.6392, 0.6434, 0.9492], ["O", 0.5474, 0.7606, 0.3012], ["O", 0.3853, 0.3739, 0.1755], ["O", 0.1248, 0.1, 0.9378], ["Er", 0.9527, 0.2454, 0.5293], ["O", 0.3253, 0.0674, 0.5149], ["O", 0.2981, 0.7319, 0.8851], ["O", 0.6103, 0.9712, 0.263], ["O", 0.2065, 0.183, 0.1333], ["O", 0.8682, 0.7801, 0.6448], ["O", 0.1248, 0.9264, 0.5065], ["O", 0.9158, 0.9799, 0.8608], ["O", 0.5621, 0.736, 0.551], ["O", 0.1168, 0.9099, 0.733], ["Er", 0.6332, 0.61, 0.4084], ["O", 0.7651, 0.165, 0.8505], ["O", 0.5437, 0.4236, 0.0062], ["Er", 0.4605, 0.7406, 0.9747], ["Er", 0.3788, 0.6929, 0.2711], ["Er", 0.9886, 0.583, 0.0275], ["O", 0.8492, 0.7473, 0.9572], ["O", 0.037, 0.5505, 0.2498], ["O", 0.2727, 0.2964, 0.9435], ["O", 0.5604, 0.1489, 0.4536], ["O", 0.526, 0.9969, 0.6402], ["O", 0.3721, 0.3261, 0.4853], ["Er", 0.2476, 0.9658, 0.2087], ["Si", 0.0208, 0.4283, 0.7629], ["Er", 0.908, 0.2539, 0.9752], ["Si", 0.1623, 0.8343, 0.619], ["O", 0.6674, 0.4365, 0.8188], ["O", 0.8028, 0.541, 0.0694], ["O", 0.7498, 0.0189, 0.4682], ["O", 0.7594, 0.2589, 0.5266], ["O", 0.2798, 0.7899, 0.1045], ["O", 0.8059, 0.9258, 0.207], ["O", 0.7437, 0.7944, 0.3794], ["O", 0.7438, 0.2846, 0.0575], ["O", 0.4195, 0.5561, 0.3982], ["Er", 0.3314, 0.4181, 0.7863], ["Er", 0.3283, 0.2436, 0.316], ["Er", 0.4277, 0.7075, 0.6752], ["Si", 0.4292, 0.4611, 0.5073], ["O", 0.0532, 0.9584, 0.218], ["O", 0.9734, 0.7262, 0.3934], ["O", 0.4657, 0.2836, 0.7597], ["O", 0.7254, 0.2114, 0.3059], ["O", 0.9573, 0.111, 0.3991], ["O", 0.0867, 0.7089, 0.6367], ["Er", 0.7219, 0.4219, 0.6325], ["Er", 0.7148, 0.1005, 0.1585], ["O", 0.1605, 0.3559, 0.2819], ["O", 0.0313, 0.4411, 0.4631], ["Er", 0.0338, 0.1654, 0.2361], ["Si", 0.2357, 0.1611, 0.9954], ["Si", 0.6776, 0.8395, 0.2556], ["Si", 0.7519, 0.6745, 0.0361], ["O", 0.4418, 0.5976, 0.1134], ["O", 0.9355, 0.7271, 0.1642], ["O", 0.376, 0.5193, 0.6249], ["O", 0.1568, 0.4351, 0.7325]]}, "run_times": ["r²SCAN and HSE06 on the channel's crystal in our DFT code (8 atoms): 26 s on 16 vCPUs (Intel Xeon).", "melt, quench and vibrations of the glass with PET-MAD, 6 runs (108 atoms): 852 to 1,133 s each on 4 vCPUs (Intel Xeon).", "r²SCAN relaxation of the glass in our DFT code, 6 runs (108 atoms): 168 to 344 s each on 16 vCPUs (AMD EPYC).", "levels of the glass in our DFT code, once with HSE06 and twice with dielectric-dependent PBE0, 6 runs (108 atoms): 267 to 700 s each on 16 vCPUs (AMD EPYC, Intel Xeon).", "melt and quench of the insulator on the channel with PET-MAD, 10 runs (220 atoms): 887 to 1,510 s each on 16 vCPUs (AMD EPYC, Intel Xeon).", "r²SCAN relaxation of the stack in our DFT code, 10 runs (220 atoms): 114 to 367 s each on 16 vCPUs (AMD EPYC, Intel Xeon)."]}